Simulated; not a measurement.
{"formula": "Y2Ag5F12", "space_group": "C2/m", "property": "altermagnetism and spin splitting", "method": {"name": "r²SCAN", "program": "dft", "known_error": "Its classing of a given order agreed with a second analysis for all 137 antiferromagnets in our tests, so it is as sure as the calculated order and structure."}, "notes": ["These values belong to the calculated collinear order, which may well not be the real one, and another order would have others.", "The remaining notes are on the crystal's structure and ground state.", "r²SCAN can choose the wrong magnetic order, or give one to a crystal that really has none."], "caution": "The crystal's structure or ground state is in some doubt; see the notes after the results.", "structure": {"cell": {"a": 10.252, "b": 6.998, "c": 8.342, "beta": 89.07}, "sites": [["Ag", "2a", 0, 0, 0], ["Ag", "4i", 0.2629, 0, 0.8428], ["Ag", "4i", 0.2975, 0, 0.1685], ["Y", "4h", 0, 0.2449, 0.5], ["F", "4i", 0.105, 0, 0.3979], ["F", "4i", 0.4021, 0, 0.6023], ["F", "8j", 0.126, 0.2191, 0.0837], ["F", "8j", 0.1352, 0.2292, 0.6928]], "relaxed_in": "r²SCAN", "starting_structure": "a calculated one from the Alexandria database"}, "values": {"is_altermagnet": false, "largest_spin_moment_within_a_sphere_μB": 0.44}, "ground_state": {"method": "r²SCAN", "program": "dft", "energy_above_hull_meV_per_atom": 125, "magnetic_order": "antiferromagnetic"}, "notes_on_the_results": {"notes": ["In the calculated order, spins are opposed in half of the Ag1–Ag1 pairs at 6.21 Å and in all at 7.00 Å. An element's sites are numbered as they come in the structure. The real crystal's pattern can be another.", "It isn't an altermagnet, since a translation takes one spin's atoms to the other's, which makes the two spins' bands the same at every k-point. None of the orders that were searched is one.", "The remaining notes are on the crystal's structure and ground state.", "Without a U, the gap in r²SCAN of a compound with moments on an open d shell can be several times too narrow."]}}